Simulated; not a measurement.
{"formula": "NbSe2", "space_group": "P6_3/mmc", "property": "core-level shift in X-ray photoemission", "of": {"line": "Nb 3d", "reference": "niobium, in space group 229"}, "method": {"name": "r²SCAN without spin–orbit coupling, with a core electron lifted to the Fermi level on one atom in a supercell of 54 atoms, and the valence electrons relaxed (ΔSCF). Our own script subtracts the reference crystal's result", "program": "VASP 6.6.1", "known_error": "Our only tests on magnets were ten lines of Fe, Co, Ni, NiO, Co₃Sn₂S₂, CuBi₂O₄ and VN (to which r²SCAN gives moments), of which divalent Cu's lay 1.5 eV below the measured one, and the others from 0.7 below to 0.4 above, while in ionic oxides without moments most lines were about 1 eV too high."}, "notes": ["A positive shift is a higher binding energy than the reference's. The initial-state part is from the level's depth in the ground state, and the screening part is positive where the hole is screened less well than in the reference. Satellites, vibrations and surfaces are left out.", "The level's depth is from the crystal's own cell, and the screening part from two runs of the supercell with the same settings, with the hole and without. There the hole's atom is a species of its own, and the others may have softer PAW files.", "The reference was calculated at its measured structure.", "The remaining notes are on the crystal's structure and ground state.", "r²SCAN+rVV10 can give a metal moments that are too large, or that the real one lacks, and can choose the wrong order."], "caution": "The crystal's structure or ground state is in some doubt; see the notes after the results.", "structure": {"cell": {"a": 3.472, "c": 12.994}, "sites": [["Nb", "2c", "1/3", "2/3", 0.25], ["Se", "4f", "1/3", "2/3", 0.6216]], "relaxed_in": "r²SCAN+rVV10", "starting_structure": "a calculated one from the Materials Project"}, "values": {"binding_energy_from_the_fermi_level_eV": 203.46, "binding_energy_shift_eV": 1.16, "initial_state_part_eV": 1.34, "screening_part_eV": -0.18, "counted_from": "the Fermi level", "reference_counted_from": "the Fermi level"}, "ground_state": {"method": "r²SCAN+rVV10", "program": "our DFT code", "energy_above_hull_meV_per_atom": 0, "magnetic_order": "ferromagnetic", "kind_of_order_is_decided_in_this_method": false}, "notes_on_the_results": {"notes": ["The spins were started in the crystal's ferromagnetic order. The reference, niobium, is calculated with no moments allowed, so any shift includes what the moments themselves do. The calculated moment on Nb, if it is real, would split the line into a multiplet. That is left out, since the level is averaged over both spins, so a spectrum's tallest peak may lie elsewhere. The hole changes its atom's valence moment from 0.5 to 0.2 μB. A real line then has satellites, and this is the energy of its best screened part.", "The remaining notes are on the crystal's structure and ground state.", "The magnetic order is undecided, since the lowest states are too close to rank with confidence."]}, "run_times": {"this_property": ["VASP, r²SCAN ground state with its core levels, 2 runs: 19 s (1 atom, 23×23×23 k-mesh) and 67 s (6 atoms, 784 k-points, spin-polarised) on 16 vCPUs.", "VASP, r²SCAN ΔSCF core-level binding energy from a ground state and a core-hole run, 2 runs: 7.2 min (27 atoms, 4×4×4 k-mesh) and 18 min (54 atoms, 3×3×3 k-mesh, spin-polarised) on 16 vCPUs.", "Together these used 7.1 vCPU-hours.", "Its runs, timed or not, include those on its reference."]}}